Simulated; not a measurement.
{"formula": "Pd3Pt7", "space_group": "C2/m", "property": "band gap", "method": {"name": "HSE06, without phonons or spin–orbit coupling", "program": "dft", "known_error": "In our tests HSE06 closed several narrow gaps, of up to 0.3 eV, and an optical one of 0.75 eV. A zero can also be false where the real crystal has a lower symmetry."}, "caution": "The crystal's structure or ground state is in some doubt; see the notes after the results.", "values": {"band_gap_eV": 0.0}, "structure": {"cell": {"a": 14.148, "b": 3.927, "c": 5.56, "beta": 101.32}, "sites": [["Pd", "2a", 0, 0, 0], ["Pd", "4i", 0.2012, 0, 0.5998], ["Pt", "2c", 0, 0, 0.5], ["Pt", "4i", 0.1998, 0, 0.0979], ["Pt", "4i", 0.4003, 0, 0.2023], ["Pt", "4i", 0.4001, 0, 0.7016]], "relaxed_in": "r²SCAN", "starting_structure": "a calculated one from the Alexandria database"}, "ground_state": {"method": "r²SCAN", "program": "dft", "energy_above_hull_meV_per_atom": 4, "band_gap_eV": 0.0, "band_gap_with_spin_orbit_eV": 0.0, "magnetic_order": "ferromagnetic", "kind_of_order_is_decided_in_this_method": false}, "notes_on_the_results": {"notes": ["Neither spin has a gap at the Fermi level in HSE06.", "The remaining notes are on the crystal's structure and ground state.", "The magnetic order is undecided, since the lowest states are too close to rank with confidence. DFT often gives a metal weak moments that the real one lacks, so this one's may not be real.", "The moments vanish in a run with spin–orbit coupling, so the magnetic order that is given may exist only without it."]}, "run_times": {"this_property": ["HSE06 single point with band energies (10 atoms, 135 k-points, bands at 16 k-points, spin-polarised): 2.2 min on 16 vCPUs (AMD EPYC)."]}}